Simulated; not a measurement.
{"material": "amorphous Si₀.₈Hf₀.₂O₁.₇₁N₀.₁₉ on 3C-SiC", "family": "amorphous insulators on silicon, germanium and other cubic channels", "design": {"channel": "3C-SiC", "host": "Si", "guest": "Hf", "share": 0.2, "nitrogen": 0.1}, "what": "one cell of amorphous Si₀.₈Hf₀.₂O₁.₇₁N₀.₁₉", "formula": "Hf8N8O68Si32", "method": "Quenched from the melt with the learned potential PET-MAD, which also gave the vibrations, and relaxed with its cell in r²SCAN (our DFT code). The gap with vibrations is from one snapshot, so its difference from the gap at rest is noisy. A gap is at Γ. It passes over one filled level for every 20 anions, and up to as many empty ones that are spread over fewer than ten atoms. The optical permittivity is from r²SCAN in VASP.", "check_against_measurements": {"summary": "This method failed its check, against internal photoemission from one group on 12 channels and photoemission from seven groups on silicon. Between channels, a change in the insulator's conduction edge over the channel's valence edge was 0.68 eV off (root mean square), where 0.5 was allowed and predicting no change gives 0.70. A change of insulator was 0.69 eV off for electrons, against 0.64, and 0.87 for holes, against 0.92. Without silica, both were about twice as far off as predicting no change. Against internal photoemission, the conduction edges of insulators other than silica lay 0.5 eV too low on silicon, on average, and 0.5 eV too high on germanium. Barriers for holes were 0.7 eV too high on average, and Al₂O₃'s and HfO₂'s on silicon 0.9 to 2.3 eV too high. Nine of the alloy channels weren't compared, SiGe among them. The channel's gap, which the barrier for electrons subtracts, is unchecked, as are the density, the permittivity and the bonds.", "properties": {}}, "caveats": ["By our own rule, a cell is partly crystallised if its cations' strongest Bragg peak is over half a perfect crystal's. Glassy ones have 0.15 to 0.4 of it, and some lie between.", "The hybrid's gaps of these glasses can miss those of real films by about 2 eV either way. Silica's is 9.9 eV against a measured 8.9 (Afanas'ev and Stesmans, 2000)."], "quench_ps": 13.8, "partly_crystallised": false, "density_g_cm3": 3.228, "optical_permittivity_zz": 2.473, "gap_ev": {"r2scan": 5.564, "hse06": 6.666, "dielectric_dependent_pbe0": 8.572, "dielectric_dependent_pbe0_with_vibrations": 8.846}, "cations": {"Hf": {"anions_around": 5.25, "median_bond_angstrom": 2.016}, "Si": {"anions_around": 4.0, "median_bond_angstrom": 1.626}}, "largest_force_left_ev_angstrom": 0.032, "structure_from_learned_potential": {"lattice_angstrom": [[12.19, 0.0, 0.0], [0.0, 12.19, 0.0], [0.0, 0.0, 12.19]], "sites_fractional": [["O", 0.3463, 0.6133, 0.1475], ["N", 0.2747, 0.4855, 0.9681], ["O", 0.0201, 0.5635, 0.5789], ["O", 0.0313, 0.1305, 0.2603], ["Si", 0.1375, 0.4398, 0.2473], ["O", 0.5806, 0.3061, 0.0073], ["O", 0.4798, 0.4427, 0.1429], ["Si", 0.95, 0.0736, 0.1728], ["Si", 0.9299, 0.5298, 0.8886], ["Si", 0.5117, 0.0312, 0.3087], ["O", 0.134, 0.8047, 0.6499], ["Hf", 0.7882, 0.8493, 0.6669], ["Si", 0.3245, 0.6093, 0.0154], ["O", 0.4301, 0.7959, 0.8273], ["Si", 0.9167, 0.9754, 0.4762], ["O", 0.9167, 0.5504, 0.3568], ["Si", 0.7999, 0.5588, 0.4229], ["Si", 0.7643, 0.5867, 0.0606], ["Si", 0.2588, 0.3741, 0.0492], ["Si", 0.1497, 0.5497, 0.5869], ["O", 0.8155, 0.5365, 0.554], ["O", 0.5672, 0.318, 0.3927], ["O", 0.4546, 0.9701, 0.7028], ["O", 0.9203, 0.8525, 0.4234], ["Si", 0.193, 0.3454, 0.4666], ["Si", 0.2324, 0.7162, 0.6281], ["O", 0.4101, 0.5113, 0.3368], ["N", 0.9225, 0.738, 0.2319], ["O", 0.7071, 0.7014, 0.0838], ["O", 0.2198, 0.1702, 0.1805], ["O", 0.0836, 0.7938, 0.8594], ["Hf", 0.0243, 0.2762, 0.9185], ["O", 0.6621, 0.849, 0.5614], ["O", 0.9484, 0.1724, 0.8142], ["O", 0.0571, 0.7554, 0.0688], ["N", 0.4743, 0.0471, 0.1729], ["Si", 0.1231, 0.8731, 0.7629], ["Si", 0.7634, 0.1164, 0.3202], ["N", 0.2512, 0.9327, 0.7847], ["O", 0.4218, 0.1038, 0.3754], ["O", 0.6349, 0.0822, 0.3191], ["O", 0.8747, 0.9668, 0.6008], ["O", 0.1637, 0.4403, 0.3778], ["O", 0.4429, 0.6356, 0.9638], ["O", 0.0011, 0.1624, 0.0736], ["Si", 0.4987, 0.6835, 0.8536], ["O", 0.6717, 0.4941, 0.0469], ["O", 0.6309, 0.9412, 0.0309], ["O", 0.866, 0.8386, 0.0229], ["O", 0.8755, 0.7143, 0.66], ["N", 0.2632, 0.4185, 0.1835], ["O", 0.2412, 0.0876, 0.4976], ["Si", 0.2571, 0.0545, 0.8546], ["Si", 0.9526, 0.8208, 0.119], ["O", 0.1203, 0.3548, 0.8156], ["O", 0.21, 0.6478, 0.5134], ["Si", 0.0935, 0.2153, 0.171], ["N", 0.3222, 0.2925, 0.4556], ["O", 0.0485, 0.59, 0.9179], ["O", 0.5467, 0.1701, 0.7642], ["O", 0.344, 0.7883, 0.6352], ["Hf", 0.4912, 0.275, 0.8778], ["Si", 0.3785, 0.4991, 0.2089], ["O", 0.981, 0.9463, 0.1588], ["Hf", 0.3457, 0.1325, 0.0905], ["O", 0.3773, 0.3891, 0.7744], ["O", 0.4913, 0.1124, 0.9745], ["O", 0.1445, 0.3023, 0.038], ["N", 0.2095, 0.5992, 0.7082], ["O", 0.5746, 0.3951, 0.8009], ["O", 0.6235, 0.7137, 0.8693], ["O", 0.0622, 0.3334, 0.2239], ["O", 0.4763, 0.5911, 0.7588], ["O", 0.8321, 0.5999, 0.9442], ["Si", 0.9447, 0.5962, 0.2343], ["Si", 0.4872, 0.4618, 0.7291], ["Si", 0.372, 0.8714, 0.737], ["Si", 0.3532, 0.1564, 0.4762], ["O", 0.8209, 0.0933, 0.1999], ["O", 0.0864, 0.1407, 0.6442], ["Hf", 0.7176, 0.8164, 0.9616], ["Si", 0.8417, 0.7846, 0.3372], ["O", 0.8321, 0.0546, 0.4128], ["Hf", 0.449, 0.4036, 0.4511], ["O", 0.5122, 0.9054, 0.351], ["Si", 0.9041, 0.5871, 0.6402], ["O", 0.6625, 0.3463, 0.2014], ["O", 0.1405, 0.1199, 0.8513], ["O", 0.3477, 0.1348, 0.7949], ["Hf", 0.2328, 0.4645, 0.8062], ["Si", 0.5471, 0.0321, 0.0592], ["O", 0.8569, 0.5444, 0.1484], ["Si", 0.1038, 0.7068, 0.9557], ["O", 0.9109, 0.5248, 0.7574], ["N", 0.7528, 0.6871, 0.3952], ["O", 0.4286, 0.1488, 0.5859], ["O", 0.2348, 0.6974, 0.9738], ["O", 0.7205, 0.4616, 0.3785], ["O", 0.9323, 0.4053, 0.9356], ["O", 0.1037, 0.2476, 0.4654], ["Si", 0.1142, 0.1242, 0.5158], ["O", 0.7445, 0.8755, 0.3108], ["O", 0.7689, 0.2458, 0.3516], ["O", 0.2811, 0.0358, 0.9834], ["Si", 0.4495, 0.103, 0.7079], ["Si", 0.6826, 0.3439, 0.3316], ["Hf", 0.6353, 0.8145, 0.4109], ["O", 0.0373, 0.0296, 0.4687], ["O", 0.4888, 0.455, 0.5973], ["O", 0.1895, 0.4221, 0.5785], ["Si", 0.5984, 0.3987, 0.0984], ["O", 0.0693, 0.5494, 0.2111], ["O", 0.0291, 0.966, 0.7567], ["O", 0.3537, 0.2812, 0.0118], ["O", 0.7597, 0.8823, 0.8168], ["Si", 0.0409, 0.0977, 0.7596]]}, "structure_after_r2scan": {"lattice_angstrom": [[12.28, 0.132, 0.106], [0.132, 12.05, 0.06], [0.106, 0.06, 12.262]], "sites_fractional": [["O", 0.3359, 0.6142, 0.1467], ["N", 0.2704, 0.4845, 0.9714], ["O", 0.0218, 0.5627, 0.5782], ["O", 0.034, 0.1256, 0.2575], ["Si", 0.1374, 0.4379, 0.248], ["O", 0.578, 0.3061, 0.0079], ["O", 0.4781, 0.4477, 0.1399], ["Si", 0.9516, 0.0745, 0.1716], ["Si", 0.9279, 0.5309, 0.8867], ["Si", 0.5184, 0.0332, 0.3074], ["O", 0.1328, 0.8105, 0.6494], ["Hf", 0.7887, 0.85, 0.6639], ["Si", 0.319, 0.6086, 0.0151], ["O", 0.4262, 0.7959, 0.8298], ["Si", 0.9219, 0.9767, 0.4757], ["O", 0.9166, 0.5418, 0.3525], ["Si", 0.8028, 0.5551, 0.423], ["Si", 0.7647, 0.5843, 0.0616], ["Si", 0.2576, 0.3712, 0.0516], ["Si", 0.1507, 0.5513, 0.5871], ["O", 0.8209, 0.5255, 0.552], ["O", 0.5662, 0.3224, 0.3986], ["O", 0.4499, 0.9685, 0.7025], ["O", 0.9285, 0.8536, 0.4212], ["Si", 0.193, 0.3464, 0.4653], ["Si", 0.2302, 0.7184, 0.6284], ["O", 0.4036, 0.511, 0.3346], ["N", 0.9225, 0.7364, 0.2319], ["O", 0.7056, 0.6996, 0.0874], ["O", 0.2216, 0.1659, 0.1797], ["O", 0.0775, 0.7946, 0.8566], ["Hf", 0.0244, 0.2767, 0.9221], ["O", 0.6637, 0.8546, 0.562], ["O", 0.9498, 0.1822, 0.8134], ["O", 0.0548, 0.7511, 0.0663], ["N", 0.4828, 0.0494, 0.1722], ["Si", 0.1203, 0.8768, 0.763], ["Si", 0.7661, 0.1192, 0.3212], ["N", 0.2471, 0.9333, 0.7861], ["O", 0.4267, 0.1044, 0.3753], ["O", 0.639, 0.0853, 0.3199], ["O", 0.8775, 0.9662, 0.5992], ["O", 0.1614, 0.4429, 0.3774], ["O", 0.4379, 0.6315, 0.9646], ["O", 0.0023, 0.1644, 0.0736], ["Si", 0.4964, 0.6828, 0.8569], ["O", 0.6761, 0.4896, 0.0482], ["O", 0.639, 0.9412, 0.0274], ["O", 0.8649, 0.8365, 0.0237], ["O", 0.8703, 0.7099, 0.6526], ["N", 0.2636, 0.4139, 0.185], ["O", 0.2445, 0.0852, 0.4963], ["Si", 0.2552, 0.0551, 0.8563], ["Si", 0.951, 0.819, 0.1182], ["O", 0.1228, 0.3559, 0.8211], ["O", 0.2103, 0.651, 0.5142], ["Si", 0.0956, 0.2137, 0.17], ["N", 0.322, 0.2923, 0.4517], ["O", 0.0462, 0.5889, 0.9134], ["O", 0.5425, 0.1675, 0.7621], ["O", 0.3416, 0.7868, 0.6384], ["Hf", 0.492, 0.2738, 0.8781], ["Si", 0.3741, 0.4988, 0.2075], ["O", 0.9798, 0.9452, 0.1546], ["Hf", 0.3477, 0.1284, 0.0909], ["O", 0.3768, 0.392, 0.7807], ["O", 0.4934, 0.1094, 0.9716], ["O", 0.144, 0.3011, 0.0417], ["N", 0.2065, 0.5999, 0.7071], ["O", 0.5739, 0.392, 0.7961], ["O", 0.6187, 0.7129, 0.8759], ["O", 0.0641, 0.3307, 0.2282], ["O", 0.4781, 0.5929, 0.76], ["O", 0.8296, 0.6037, 0.9429], ["Si", 0.9441, 0.5929, 0.2318], ["Si", 0.4846, 0.4624, 0.7294], ["Si", 0.368, 0.8706, 0.7386], ["Si", 0.3548, 0.1551, 0.4752], ["O", 0.8239, 0.0984, 0.2006], ["O", 0.0937, 0.143, 0.6459], ["Hf", 0.7208, 0.8112, 0.9599], ["Si", 0.8478, 0.7857, 0.3411], ["O", 0.8381, 0.0575, 0.4115], ["Hf", 0.4439, 0.4059, 0.4523], ["O", 0.5196, 0.906, 0.3491], ["Si", 0.9037, 0.5816, 0.637], ["O", 0.6554, 0.3457, 0.2047], ["O", 0.1381, 0.122, 0.8545], ["O", 0.3437, 0.1357, 0.7944], ["Hf", 0.2301, 0.4675, 0.8112], ["Si", 0.5531, 0.0318, 0.0571], ["O", 0.8601, 0.5426, 0.145], ["Si", 0.1001, 0.706, 0.9516], ["O", 0.9099, 0.5232, 0.7567], ["N", 0.7619, 0.6885, 0.4009], ["O", 0.4264, 0.1494, 0.5854], ["O", 0.2309, 0.6963, 0.9654], ["O", 0.7169, 0.4666, 0.3768], ["O", 0.9306, 0.407, 0.9385], ["O", 0.1053, 0.2487, 0.4656], ["Si", 0.1183, 0.1241, 0.5173], ["O", 0.7499, 0.8785, 0.3168], ["O", 0.7686, 0.2496, 0.3532], ["O", 0.2833, 0.0361, 0.983], ["Si", 0.4459, 0.1031, 0.7073], ["Si", 0.6797, 0.3473, 0.3333], ["Hf", 0.6401, 0.8153, 0.4138], ["O", 0.0412, 0.0309, 0.4723], ["O", 0.4794, 0.4574, 0.598], ["O", 0.192, 0.4225, 0.5765], ["Si", 0.5968, 0.3982, 0.0987], ["O", 0.0694, 0.548, 0.2073], ["O", 0.0265, 0.9722, 0.7589], ["O", 0.3532, 0.2781, 0.0118], ["O", 0.7618, 0.8763, 0.8147], ["Si", 0.0423, 0.1041, 0.7604]]}, "run_times": ["r²SCAN and HSE06 on the channel's crystal in our DFT code (8 atoms): 9 s on 16 vCPUs (AMD EPYC).", "melt, quench and vibrations of the glass with PET-MAD, 6 runs (116 atoms): 3,209 to 3,481 s each on 4 vCPUs (AMD EPYC).", "r²SCAN relaxation of the glass in our DFT code, 6 runs (116 atoms): 228 to 942 s each on 16 vCPUs (AMD EPYC, Intel Xeon).", "levels of the glass in our DFT code, once with HSE06 and twice with dielectric-dependent PBE0, 6 runs (116 atoms): 462 to 1,252 s each on 16 vCPUs (AMD EPYC, Intel Xeon).", "melt and quench of the insulator on the channel with PET-MAD, 10 runs (236 atoms): 994 to 2,784 s each on 16 vCPUs (AMD EPYC).", "r²SCAN relaxation of the stack in our DFT code, 10 runs (236 atoms): 103 to 239 s each on 16 vCPUs (AMD EPYC, Intel Xeon)."]}